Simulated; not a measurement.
{"formula": "Rb2ErInI6", "space_group": "R-3", "property": "refractive index and optical absorption", "method": {"name": "r²SCAN+rVV10 by independent particles, moved to HSE06's gap, without excitons, local fields, phonons or spin–orbit coupling", "program": "our DFT code", "known_error": "We have no test with 4f electrons held in the core, and in our tests on 54 other crystals with direct gaps over 1.2 eV, it missed the refractive index measured below the gap by 3% on average."}, "notes": ["The 4f electrons of Er are held in the core, so every transition from or to them is missing, and the real crystal can absorb light below these onsets.", "The onsets share the error of HSE06's gap. In our tests on six semiconductors with 4f electrons in the core, HSE06's gap was narrower than the measured one, mostly an edge of absorption, by 0.35 eV on average and by up to 0.6.", "Coordinates of k are in the reciprocal axes of the conventional cell.", "The remaining notes are on the crystal's structure and ground state.", "Er is calculated as trivalent, with its 4f electrons held in the core, so their moment and levels are left out. Its PAW file is pslibrary's, regenerated with an added f projector that was set by agreement with VASP.", "The gap in r²SCAN+rVV10 is usually too narrow, but the 4f levels that are left out, above all Pr's and Tb's, can really lie inside a wide gap, and make the real one narrower still.", "With spin–orbit coupling a gap in r²SCAN+rVV10 is usually too narrow, so it needn't be nearer the real one than the gap without.", "The ground state's values with spin–orbit coupling are our DFT code's without it, plus the changes that VASP finds in r²SCAN, since our DFT code can't add it with our PAW files that hold 4f electrons in the core."], "caution": "Some of these results are doubtful; see the notes after them.", "structure": {"cell": {"a": 8.944, "c": 19.694}, "sites": [["Rb", "6c", 0, 0, 0.2419], ["Er", "3a", 0, 0, 0], ["In", "3b", 0, 0, 0.5], ["I", "18f", 0.0352, 0.4232, 0.753]], "relaxed_in": "r²SCAN+rVV10", "starting_structure": "a calculated one from the Alexandria database"}, "values": {"refractive_index_at_long_wavelengths": 2.01, "electronic_permittivity": 4.06, "refractive_index_at_589_nm": 2.12, "refractive_index_at_589_nm_by_polarisation": {"across c": 2.14, "along c": 2.08}, "birefringence_at_long_wavelengths": 0.053, "birefringence_at_589_nm": 0.062, "abbe_number": 12, "onset_of_direct_absorption_at_1_per_μm_eV": 3.24, "onset_above_band_gap_eV": 0.01, "onset_of_direct_absorption_at_10_per_μm_eV": 3.48, "direct_absorption_at_589_nm_per_μm": 0, "efficiency_of_an_ideal_solar_cell_0.5_μm_thick_by_direct_absorption_percent": 2.6}, "ground_state": {"method": "r²SCAN+rVV10", "program": "our DFT code", "energy_above_hull_meV_per_atom": 34, "magnetic_order_without_4f_moments": "none"}, "notes_on_the_results": {"notes": ["Every transition is moved up by 0.46 eV, which makes the least direct gap 3.24 eV, as in HSE06. That is also its band gap, to within 0.02 eV.", "The transition across r²SCAN+rVV10's least direct gap, at the zone-boundary point k = (0.5, 0, 0.5), is allowed: its Kane energy 2|p|²/m is 1.27 eV, as a mean over polarisations (0.79 across c and 2.2 along c).", "The polarisations' onsets lie close together: their spread, from where one reaches 1 per μm to where all do, is 0.02 eV.", "Up to 10 eV, the mean ε₂, smoothed by 0.1 eV, has peaks of 3.0 at 3.8 eV, 6.3 at 4.7 eV, 4.6 at 6.9 eV and 5.0 at 8.0 eV.", "Spin–orbit coupling, which is left out, narrows the least direct gap by an estimated 0.11 eV, and may move the onsets by as much.", "The remaining notes are on the crystal's structure and ground state.", "The crystal's relaxation moved far from the starting structure.", "The crystal's relaxation began in space group R3 with 10 atoms in the primitive cell, and ended within 0.03 Å of the higher symmetry of space group R-3.", "The ground state's band edges weren't searched for again with spin–orbit coupling, so its gap with that may be too wide."]}, "run_times": {"this_property": ["Our DFT code, HSE06 single point with band energies (10 atoms, 3×3×3 k-mesh, bands at 6 k-points): 2.3 min on 16 vCPUs (AMD EPYC).", "Our DFT code, r²SCAN+rVV10 single point with independent-particle optics (10 atoms, 50 k-points, 152 bands, k·p interpolation between the k-points): 1.9 min on 4 vCPUs (Intel Xeon).", "Our DFT code, r²SCAN+rVV10 single point with independent-particle optics (10 atoms, 50 k-points, 1 k-point for the optics, 34 empty bands): 68 s on 4 vCPUs (Intel Xeon).", "Together these used 48 vCPU-minutes."]}}